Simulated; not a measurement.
{"formula": "Co4AsP3", "space_group": "Pm", "property": "magnetocrystalline anisotropy and orbital moments", "method": {"name": "r²SCAN with spin–orbit coupling, in the projected form, by second variation, summed by tetrahedra, without the spins' canting", "program": "dft", "known_error": "On 20 ferromagnetic metals in our tests, given their measured structures and orders, it had the measured easy direction for 16 and the anisotropy constant within a factor of two for 10, but another order can reverse its sign. r²SCAN has no unique form for spins that can tilt. On 60 random magnets with small cells, in the DFT code but with smearing, older PAW data and coarser k-meshes, the spin–orbit part in its multicollinear form, which we trust less, differed from the projected form's by a median of 21%, and had the other sign for 6."}, "notes": ["The anisotropy is for 0 K, and includes the dipolar energy. We haven't tested the orbital moments against measurements.", "An element's sites are numbered as they come in the structure.", "The remaining notes are on the crystal's structure and ground state.", "r²SCAN puts the magnetic metals Cr, Fe and Co too low in energy beside many of their compounds, so one that has been made can seem unstable, most of all where that element is among its competing phases."], "caution": "Some of these results are doubtful; see the notes after them.", "values": {"anisotropy_constant_MJ_per_m3": 0.022, "anisotropy_energy_meV_per_magnetic_atom": 0.0032, "easy_axis": "b", "hard_axis": "[1 0 −0.08]", "direction_is_clear_of_the_k_point_error": false, "spin_magnetisation_T": 0.15, "orbital_moments_μB": {"spins along b": {"Co1": 0.005, "Co2": 0.006, "Co3": 0.005, "Co4": 0.003}, "spins along [0.11 0 1]": {"Co1": 0.002, "Co2": 0.005, "Co3": 0.004, "Co4": 0.007}}}, "structure": {"cell": {"a": 5.063, "b": 3.306, "c": 5.638, "beta": 90.12}, "sites": [["Co", "1a", 0, 0, 0], ["Co", "1a", 0.4925, 0, 0.0872], ["Co", "1b", -0.0015, 0.5, 0.6137], ["Co", "1b", 0.4841, 0.5, 0.5094], ["As", "1a", 0.8015, 0, 0.3855], ["P", "1a", 0.3, 0, 0.7209], ["P", "1b", 0.1965, 0.5, 0.2153], ["P", "1b", 0.6913, 0.5, 0.8827]], "relaxed_in": "r²SCAN", "starting_structure": "a calculated one from the Open Quantum Materials Database"}, "ground_state": {"method": "r²SCAN", "program": "dft", "energy_above_hull_meV_per_atom": 43, "magnetic_order": "ferromagnetic"}, "notes_on_the_results": {"notes": ["Spin–orbit coupling is added to the collinear state by second variation. In r²SCAN the spin moments within atomic spheres are Co1 0.31, Co2 0.36, Co3 0.32, Co4 0.32 μB.", "The easiest direction comes out as b. Spins along [0.11 0 1] cost 0.0032 meV per magnetic atom more, and along [1 0 −0.08], the hardest, 0.0068. The barrier between the first two is K = 0.0220 MJ/m³, to within about 0.0377 from the k-points and how they are summed. K is too near its error, so which direction is easier isn't settled.", "In meV per magnetic atom, the energy along [0.11 0 1] less that along b is made of +0.0033 from spin–orbit coupling in second variation with smearing, +0.0000 from removing the smearing and +0.0000 from the dipolar fields between the atoms (without a sample's shape). Half the change in each element's spin–orbit energy is Co +0.0011, As +0.0022, P +0.0002. That splits what two elements cause together equally between them, and would add up to the first part if second order were exact.", "Orbital moments are means over a site's atoms, projected on orthogonalised (Löwdin) atomic orbitals, in second variation, and positive where parallel to the atom's spin.", "The anisotropy field 2|K|/M would be 0.369 T and the hardness 1.11, but no field, magnetic hardness or energy product is given as a value, since K's sign isn't settled.", "The dipolar part is summed over the spin density of the run without spin–orbit coupling. It leaves out each atom's field on itself, taking an atom to be all the points that lie nearest to it.", "In its projected form, r²SCAN sees the spin density only along the direction that is being tested, so a tilt of the spins away from that direction has no exchange field. Symmetry lets the spins cant when they lie along some of these directions. The projected form leaves out the energy of that canting, which can exceed the whole anisotropy, and reverse its sign.", "The finest k-mesh has 3,584 points. The directions' energies are summed on it by tetrahedra, which have no smearing but converge more slowly with the k-mesh. The density, the spin and orbital moments and the elements' shares have a Gaussian smearing of 0.1 eV. The PAW data and the cutoff, of 561 eV, are the defaults of the DFT code.", "The remaining notes are on the crystal's structure and ground state.", "DFT often gives a metal weak moments that the real one lacks, so this one's may not be real."]}, "run_times": {"this_property": ["r²SCAN single point (8 atoms, 448 k-points, spin-polarised): 68 s on 4 vCPUs (Intel Xeon).", "NumPy and SciPy, dipolar sum over the spin density: 5 s on 4 vCPUs (Intel Xeon).", "r²SCAN single point with force-theorem magnetic anisotropy, continued from the converged state (8 atoms, 448 k-points, 3,584-point k-mesh for the non-self-consistent bands, spin-polarised): 11 min on 4 vCPUs (Intel Xeon).", "Together these used 47 vCPU-minutes."]}}